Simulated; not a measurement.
{"material": "amorphous Si₇₁Al₂₉ oxynitride with 71% N", "nominal_atomic_percent": {"Al": 12.24, "N": 41.03, "O": 16.76, "Si": 29.97}, "how_its_cells_were_made": "The learned potential PET-MAD-S 1.6 cooled 6 melts of about 100 atoms (starting temperature 3700 to 4300 K) at 81 to 94 K/ps, with its pressure corrected to DFT's, to 45% of their starting temperature, and then to 300 K in a few ps. VASP, in r²SCAN+rVV10 without spin, then relaxed each glass's atoms and volume at 0 K. Springs kept the hot anions from pairing. So fast a quench leaves more disorder than a real glass has, and the composition may really crystallise or unmix.", "cells": 6, "density": {"method": "The volume that VASP's r²SCAN+rVV10 gave after the learned potential's quench.", "known_error": "It was 4% from the measured density (root mean square) in 45 oxide glasses and dense films.", "g_per_cm3": 2.98}, "thermal_conductivity": {"method": "Calculated by the harmonic theory of Allen and Feldman, in r²SCAN+rVV10 without spin, by our plane-wave PAW DFT code. That relaxed each cell's atoms again at its volume, to 0.003 eV/Å, and found its force constants by perturbation theory, at 500 eV and Γ. They were interpolated to 4×4×4 wavevectors, with the long-ranged forces of the Born charges. A mode's diffusivity sums its couplings to the others by the heat flux, and we gave that sum's delta function a Gaussian's standard deviation of 1.7 to 1.8 meV, which is four spacings of the lower half of the modes. The modes have Bose–Einstein statistics, and the structure is frozen at every temperature. Anharmonicity, the long free paths of sound waves, any electrons' heat and a film's interfaces are left out.", "known_error": "It usually reads low, and it failed its check on films. For about 55 bulk oxide glasses at room temperature, it gave a median 0.8 of the measured value, and 0.65 to 1.1 for eight in ten. About a quarter of those were measured as diffusivities, which we multiplied by our own heat capacities. For 19 oxide and nitride films the median was 0.8 too, but that range was 0.5 to 1.6, and it predicted the changes between one laboratory's films no better than assuming none. In–Zn and In–Ga–Zn oxides read 0.45 to 0.75, and no oxide of Hf or Zr could be checked. Other temperatures are nearly unchecked, and the cold values can be much lower still, as Si₃N₄'s was at 100 K.", "numerical_tests": "In tests on three to fourteen oxide cells each, other k-points, a higher cutoff or HSE06 moved the value at 300 K by under 2%. Twice the atoms moved Al₂O₃'s by 2%, and SiO₂'s by −1 ± 8%. VASP's force constants, with our own sum, agreed within 3% in two cells.", "cautions": ["Some of these results are doubtful; see the notes after them."], "at_300_k_w_per_m_k": 1.34, "its_standard_error_over_the_cells": 0.01, "by_cell_at_300_k_w_per_m_k": {"1": 1.29, "2": 1.34, "3": 1.31, "4": 1.37, "5": 1.38, "6": 1.33}, "thermal_diffusivity_at_300_k_mm2_per_s": 0.629, "by_temperature_w_per_m_k": {"100 K": 0.498, "150 K": 0.8, "200 K": 1.03, "250 K": 1.21, "300 K": 1.34, "400 K": 1.51, "500 K": 1.62, "600 K": 1.69}, "notes_on_the_results": {"cautions": ["In every cell, halving or doubling the Gaussian changes the value at 100 K by 11 to 18%."]}}, "minimum_thermal_conductivity": {"method": "Cahill and Pohl's formula, for comparison, with the speeds of sound from Voigt's averages of VASP's r²SCAN+rVV10 elastic constants. For those a learned potential proposed how the ions follow a strain.", "known_error": "For about 75 oxides and nitrides, the value at 300 K was a median 1.0 times the measured one, and 0.7 to 1.6 for eight in ten. Such cells' Young's moduli average about a fifth under the measured ones, so the speeds are probably a tenth low.", "longitudinal_and_transverse_speeds_km_per_s": [9.16, 5.26], "at_300_k_w_per_m_k": 1.5, "at_high_temperature_w_per_m_k": 2.2}, "thermodynamics": {"method": "Our harmonic sums over the same r²SCAN+rVV10 modes of our DFT code, at constant volume.", "known_error": "They weren't checked against measurements. They leave out anharmonicity, expansion, the glass transition and the configurational entropy.", "heat_capacity_j_per_g_k": {"100 K": 0.183, "150 K": 0.341, "200 K": 0.485, "250 K": 0.61, "300 K": 0.715, "400 K": 0.87, "500 K": 0.971, "600 K": 1.04}, "vibrational_entropy_at_300_k_j_per_k_and_mole_of_atoms": 11.1, "zero_point_energy_mev_per_atom": 106.0}, "vibrations": {"method": "Our sums over the same harmonic r²SCAN+rVV10 modes and Allen–Feldman diffusivities of our DFT code, with the cells pooled. A participation ratio is 1 where all atoms share a mode's energy equally.", "known_error": "They weren't checked against measurements. In four cells of various glasses, VASP's wavenumbers agreed within about 5 cm⁻¹ (root mean square). So small a cell describes the lowest band poorly, and overstates a localised mode's participation ratio.", "columns": ["per cent of the modes", "their mean diffusivity in mm²/s", "per cent of the conductivity at 300 K", "their mean participation ratio at Γ", "per cent of the infrared intensity at Γ, by the Born charges of every cell"], "by_wavenumber_per_cm": {"0 to 100": [1.2, 2.266, 7.5, 0.21, 0.1], "100 to 200": [8.1, 0.937, 20.1, 0.45, 0.8], "200 to 300": [12.7, 0.754, 23.4, 0.47, 1.9], "300 to 400": [13.9, 0.661, 20.2, 0.48, 4.3], "400 to 500": [11.7, 0.55, 12.3, 0.47, 6.9], "500 to 600": [9.2, 0.46, 6.7, 0.43, 7.0], "600 to 700": [9.1, 0.368, 4.4, 0.37, 8.6], "700 to 800": [8.8, 0.22, 2.0, 0.27, 18.0], "800 to 900": [8.2, 0.227, 1.5, 0.23, 19.7], "900 to 1000": [7.1, 0.225, 1.0, 0.18, 15.9], "1000 to 1100": [6.0, 0.261, 0.7, 0.16, 11.3], "1100 to 1200": [3.3, 0.207, 0.2, 0.08, 4.5], "1200 to 1300": [0.5, 0.054, 0.0, 0.02, 0.8], "1300 to 1400": [0.1, 0.01, 0.0, 0.02, 0.2]}}, "dielectric_response": {"method": "Perturbation theory in r²SCAN+rVV10 by our DFT code, on a shifted 2×2×2 mesh, with the ions' part from the harmonic modes at Γ. One soft mode can dominate that part in a cell, so these are medians over every cell.", "known_error": "These weren't themselves checked against measurements. In 356 oxide cells both constants were a median 2% above those of a method in VASP, whose static constant erred by about 25% against measured oxides. That one was 1.6 to 1.8 times too high for five of nine films with much La or Zr, and only 0.4 to 0.6 of the four highest measured constants, those of Nb₂O₅, SrTa₂O₆, LaLuO₃ and a bismuth borate.", "electronic_dielectric_constant": 3.66, "static_dielectric_constant": 8.21, "mean_born_charges_e": {"Al": 2.81, "N": -2.35, "O": -2.01, "Si": 3.22}}, "run_times": ["r²SCAN+rVV10 relaxation, perturbation theory with a field and Allen–Feldman sums in our DFT code, 6 runs (97 to 102 atoms): 201 to 422 s each on 16 vCPUs (AMD EPYC, Intel Xeon)."]}